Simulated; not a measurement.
{"title": "Diffusion of Cd through IrO₂, by Ir vacancies", "series": ["Cd in conducting borides, oxides and phosphides, on a metal's site", "Guests in IrO₂, on the Ir site"], "method": "Plane-wave PAW DFT in our DFT code, in a neutral periodic cell of the ideal crystal, of fixed size, at 0 K, with no zero-point energy or spin–orbit coupling. The learned potential PET-MAD-S 1.6 proposed starting structures, and gives none of the values. r²SCAN relaxed them with quicker settings: a 2×2×2 k-mesh, a smearing of 0.2 eV, coarser grids, larger cores for a host's late metals, and plane waves that fade out around 390 eV. r²SCAN's energies are single points at those structures, on a 5×5×5 mesh (interpolated from a coarser one) with that cutoff at 570 eV and a search for lower electronic and magnetic states, and are extrapolated from a smearing of 0.1 eV to none. PBEsol, RPBE and optB86b-vdW gave single points on the coarse mesh, with spin only where r²SCAN has moments and with those structures stretched to each one's own lattice, and take r²SCAN's correction for the mesh. As a second code, VASP repeated r²SCAN's single points on the coarse mesh, at 600 eV and with its own PAW datasets, and takes the same correction. It's left out where its run seems to have lost the guest's moment, or didn't converge.", "search": "The potential found 20 forms and tried 112 paths between them. r²SCAN then made 24 relaxations, screened the saddles that could matter by single points, and made 22 climbing-image elastic bands, from bent starts. No saddle's vibrations were calculated. The search allows one vacancy, within 5.7 Å of the guest, and at most one host atom on a wrong site, so it leaves out clusters of vacancies. This is diffusion through the perfect lattice, while in a real film grain boundaries are often much faster.", "definitions": "The migration barrier is the highest saddle of the lowest path found on which the guest can travel without end, over the defect's lowest form. The pair has to travel as a whole, so the vacancy must also get round the guest, or leave it and come back. A binding energy is positive where the two attract. The activation energies are the highest saddle over the lone guest on its site, with and without the cost of making the vacancy, and hold at low temperature while few guests are paired. But where a vacancy costs less than the binding energy, most guests on these sites are paired in equilibrium, so the one with equilibrium vacancies counts from the pair, and equals the migration barrier. Clusters aren't allowed for. A guest that prefers another sort of site has to pay that difference too. A removed host atom goes to a reservoir at either of two limits. Each is where the host meets that pure element (face-centred cubic Ir; O₂ gas) or, if that comes first, where the other element's vacancies cost nothing. Each method has its own limits, which are named as in r²SCAN. These are outer bounds, which ignore antisites, the host's other compounds and any that the guest would form. A relaxation volume is by how much the defect would swell the crystal at a fixed shape (which the bulk modulus also assumes), and directions are on the conventional cell's three axes.", "known_errors": "Against measurements, the main method's activation energies with equilibrium vacancies, taken at a pure element's chemical potential or midway between the two and not at these records' narrower limits, were 51% off on average (2.25 eV, and at worst 101% too high, for Mo in MoSi₂) for 10 cases in TiC, ZrC, NbC, NiAl, MoSi₂, TiSi₂, CoSi₂ and TiN, and 9 were too high. That misses our mark for the values. The other functionals erred alike. The cell's size and the search's limits explain a part. The rest, which wasn't tested, is probably that real samples are off stoichiometry, and diffuse by clusters of defects or along boundaries. So diffusion in a real film may be many decades faster. The barrier wasn't checked apart from the other terms. In tests, a final mesh 1.6 times as dense moved 9 barriers by 0.01 eV on average (0.4% of their size, and 0.03 eV at most), and 21 vacancies' formation energies by 0.03 eV on average (1.4% of their size, and 0.13 eV at most). Cells of twice the size moved 14 barriers by 0.09 eV on average (3.0% of their size, and 0.39 eV at most), and 12 vacancies' formation energies by 0.07 eV on average (2.3% of their size, and 0.29 eV at most). VASP in our DFT code's place moved 7 barriers by 0.01 eV on average (0.3% of their size, and 0.02 eV at most), and 4 vacancies' formation energies by 0.01 eV on average (0.3% of their size, and 0.02 eV at most). The search can miss a lower path or form. Of 53 routes that a test searched again, twice as hard and with other potentials, 4 ended with a saddle or a resting form over 0.1 eV lower, and 2 with one that much higher, by up to 23% of the barrier. Binding energies are less sure in proportion. The denser mesh moved 7 of them by 0.03 eV on average (9% of their size, and 0.06 eV at most), and the larger cells moved 10 by 0.04 eV (10%, and 0.14 eV at most).", "doubts": ["Some of these results are doubtful; see the notes after them."], "host": {"name": "IrO₂", "structure": "rutile", "space_group": "P4_2/mnm (136)", "r²SCAN lattice constants, Å": [4.488, 4.488, 3.161], "r²SCAN bulk modulus, GPa": 305, "supercell": "144 sites, at least 12.69 Å from their images", "formation energy, eV per atom": {"r²SCAN": -0.95, "PBEsol": -0.88, "RPBE": -0.61, "optB86b-vdW": -0.95, "r²SCAN in VASP": -0.96}, "r²SCAN mean Bader charges, e": {"Ir": 1.86, "O": -0.93}, "r²SCAN chemical potentials, in eV from the pure elements'": {"Ir-rich": {"Ir": 0.0, "O": -1.43}, "O-rich": {"Ir": -2.86, "O": 0.0}}}, "values": {"migration barrier, eV": {"r²SCAN": 4.44, "PBEsol": 4.33, "RPBE": 3.89, "optB86b-vdW": 4.22, "r²SCAN in VASP": 4.45}, "vacancy's formation energy, eV": {"against pure Ir": {"r²SCAN": 3.88, "PBEsol": 2.99, "RPBE": 2.2, "optB86b-vdW": 3.08, "r²SCAN in VASP": 3.89}, "Ir-rich": {"r²SCAN": 3.88, "PBEsol": 2.99, "RPBE": 2.2, "optB86b-vdW": 3.08, "r²SCAN in VASP": 3.89}, "O-rich": {"r²SCAN": 1.02, "PBEsol": 0.34, "RPBE": 0.38, "optB86b-vdW": 0.24, "r²SCAN in VASP": 1.01}}, "activation energy with equilibrium vacancies, eV": {"Ir-rich": {"r²SCAN": 8.27, "PBEsol": 7.28, "RPBE": 6.04, "optB86b-vdW": 7.26, "r²SCAN in VASP": 8.28}, "O-rich": {"r²SCAN": 5.41, "PBEsol": 4.62, "RPBE": 4.22, "optB86b-vdW": 4.42, "r²SCAN in VASP": 5.41}}, "binding energy of the lowest pair, eV": {"r²SCAN": 0.05, "PBEsol": 0.04, "RPBE": 0.04, "optB86b-vdW": 0.04, "r²SCAN in VASP": 0.05}, "activation energy at a fixed concentration of vacancies, eV": {"r²SCAN": 4.39, "PBEsol": 4.29, "RPBE": 3.84, "optB86b-vdW": 4.18, "r²SCAN in VASP": 4.4}, "r²SCAN binding energy of a pair 5.71 Å apart, eV": 0.03, "the path's highest hop that moves the guest": {"in which": "the guest moves 4.45 Å", "its top over the lowest pair, eV": {"r²SCAN": 2.21, "PBEsol": 2.06, "RPBE": 2.03, "optB86b-vdW": 2.03, "r²SCAN in VASP": 2.21}}, "directions": "That barrier is for travel along [1 1 0] or any equivalent. A vacancy that goes further than 5.7 Å from the guest wasn't tried, and might open more directions at that barrier.", "migration barrier in all three dimensions (an upper bound), eV": {"r²SCAN": 4.79, "PBEsol": 4.67, "RPBE": 4.26, "optB86b-vdW": 4.54, "r²SCAN in VASP": 4.8}, "agreement": "r²SCAN, PBEsol, RPBE and optB86b-vdW put the migration barrier from 3.89 to 4.44 eV, a spread of 12% of r²SCAN's value."}, "rates": {"about": "Each is log₁₀ of a rate in s⁻¹, as ν exp(−E/kT) with that functional's energy. ν is 5.4 THz, the frequency in a sine-shaped well of the limiting hop's r²SCAN height, length and mass. That leaves out the entropy and the number of equivalent hops, which can add two or more decades, and an error of 0.1 eV is 0.75 decades at 400 °C.", "one pair's passages over the highest saddle": {"100 °C": {"r²SCAN": -47.2, "PBEsol": -45.7, "RPBE": -39.8, "optB86b-vdW": -44.3}, "400 °C": {"r²SCAN": -20.5, "PBEsol": -19.7, "RPBE": -16.4, "optB86b-vdW": -18.9}, "800 °C": {"r²SCAN": -8.1, "PBEsol": -7.6, "RPBE": -5.5, "optB86b-vdW": -7.1}}}, "the lowest form, in r²SCAN": {"form": "The guest is on a site of Ir, 0.03 Å from its centre. Empty site: Ir (5.5 Å from the guest).", "guest's nearest atoms' distances, Å": {"O": [2.1, 2.1, 2.15, 2.16, 2.17, 2.17]}, "guest's Bader charge, e": 1.43, "guest's Bader volume, Å³": 12.2, "guest's moment, μB": 0.0, "relaxation volume, Å³": 3.8, "atoms around the guest (x y z from it, Å)": "O 1.54 1.42 0.00; O -1.46 -1.51 0.00; O -0.89 0.89 -1.74; O -0.91 0.88 1.75; O 0.92 -0.92 1.73; O 0.91 -0.93 -1.74; Ir 0.02 -0.02 3.20; Ir 0.02 -0.02 -3.21; O -1.36 3.05 0.03; O -3.06 1.35 -0.01; O 3.09 -1.39 0.00; O 1.38 -3.10 -0.01"}, "the highest saddle, in r²SCAN": {"on a hop in which": "an atom of Ir moves 1.95 Å", "that atom's nearest atoms' distances, Å": {"O": [1.79, 1.9, 1.97, 2.11]}, "guest's nearest atoms' distances, Å": {"O": [2.06, 2.08, 2.11, 2.15, 2.24, 2.26]}, "guest's Bader charge, e": 1.42, "guest's Bader volume, Å³": 12.1, "guest's moment, μB": 0.01, "relaxation volume, Å³": 7.2, "atoms around the guest (x y z from it, Å)": "O -1.19 -1.68 0.03; O -0.66 0.86 -1.77; O -0.65 0.84 1.82; O 1.76 1.22 -0.03; O 1.10 -1.00 -1.66; O 1.20 -0.91 1.69; O -2.82 1.27 0.03; Ir 2.67 0.59 1.52; Ir 0.26 -0.10 -3.17; O -1.14 3.00 0.04; Ir 0.22 -0.11 3.26; Ir -2.02 2.18 -1.59; Ir -2.01 2.17 1.65; Ir -2.02 -2.41 -1.55"}, "path": {"about": "Energies here are r²SCAN's with the quicker settings, over form A, which is the lowest with the final ones. These hops can be repeated without end, and each round advances the guest by 3.17 Å along [1 1 0] on average.", "forms": {"A": {"energy, eV": 0.0, "form": "The guest is on a site of Ir, 0.03 Å from its centre. Empty site: Ir (5.5 Å from the guest)."}, "B": {"energy, eV": 1.89, "form": "The guest is on a site of Ir, 0.31 Å from its centre. Empty or shared sites: Ir (3.2 Å from the guest), Ir (5.3 Å from the guest). An atom of Ir (3.6 Å from the guest) lies off the sites, 1.84 Å from an atom of O."}, "C": {"energy, eV": 0.22, "form": "The guest is on a site of Ir, 0.45 Å from its centre. Empty site: Ir (3.1 Å from the guest)."}, "D": {"energy, eV": 0.51, "form": "The guest is on a site of Ir, 0.08 Å from its centre. Empty site: Ir (3.5 Å from the guest)."}, "E": {"energy, eV": 2.13, "form": "The guest is on a site of Ir, 0.12 Å from its centre. Empty or shared sites: Ir (3.5 Å from the guest), Ir (4.5 Å from the guest). An atom of Ir (3.8 Å from the guest) lies off the sites, 1.85 Å from an atom of O."}, "F": {"energy, eV": 4.16, "form": "The guest is on a site of Ir, 0.3 Å from its centre. Empty or shared sites: Ir (3.6 Å from the guest), Ir (4.7 Å from the guest). An atom of Ir (3.1 Å from the guest) lies off the sites, 1.82 Å from an atom of O."}, "G": {"energy, eV": 0.06, "form": "The guest is on a site of Ir, 0.02 Å from its centre. Empty site: Ir (4.5 Å from the guest)."}}, "hops": [{"from": "A", "to": "B", "in which": "an atom of Ir moves 1.27 Å", "top, eV": 2.72}, {"from": "B", "to": "C", "in which": "an atom of Ir moves 2.32 Å", "top, eV": 4.32}, {"from": "C", "to": "D", "in which": "the guest moves 3.03 Å", "top, eV": 2.07}, {"from": "D", "to": "E", "in which": "an atom of Ir moves 1.17 Å", "top, eV": 2.53}, {"from": "E", "to": "F", "in which": "an atom of Ir moves 1.83 Å", "top, eV": 4.25}, {"from": "F", "to": "G", "in which": "an atom of Ir moves 1.95 Å", "top, eV": 4.55}, {"from": "G", "to": "G", "in which": "the guest moves 4.45 Å", "top, eV": 2.23}, {"from": "G", "to": "F", "in which": "an atom of Ir moves 1.95 Å", "top, eV": 4.55}, {"from": "F", "to": "E", "in which": "an atom of Ir moves 1.83 Å", "top, eV": 4.25}, {"from": "E", "to": "D", "in which": "an atom of Ir moves 1.17 Å", "top, eV": 2.53}, {"from": "D", "to": "C", "in which": "the guest moves 3.03 Å", "top, eV": 2.07}, {"from": "C", "to": "B", "in which": "an atom of Ir moves 2.32 Å", "top, eV": 4.32}, {"from": "B", "to": "A", "in which": "an atom of Ir moves 1.27 Å", "top, eV": 2.72}]}, "notes_on_the_results": {"doubts": ["The final run for the highest saddle fell 0.13 eV into another electronic or magnetic state, and the atoms weren't relaxed again.", "The final run for another saddle fell 0.12 eV into another electronic or magnetic state, and the atoms weren't relaxed again."]}, "run_times": ["r²SCAN relaxation of the perfect supercell, in our DFT code (144 atoms): 59 s on 16 vCPUs (AMD EPYC).", "r²SCAN single points at the full cutoff, on the fine mesh with a search for lower electronic states, and on the coarse mesh, in our DFT code, 2 runs (143 to 144 atoms): 539 to 2,387 s each on 32 vCPUs (AMD EPYC).", "single points in PBEsol, RPBE, optB86b-vdW, in our DFT code, 2 runs (143 to 144 atoms): 159 to 240 s each on 8 vCPUs (AMD EPYC).", "relaxations of a reference crystal or molecule in each functional, in our DFT code, 8 runs (1 to 6 atoms): 8 to 46 s each on 8 vCPUs (AMD EPYC, AMD EPYC 9755).", "a search for forms and paths with the learned potential PET-MAD-S 1.6, which only proposes structures (143 atoms): 3,939 s on 8 vCPUs (AMD EPYC).", "a stretch of the search for the lowest path, which is many r²SCAN relaxations and elastic bands, in our DFT code (143 atoms): 801 s on one H100.", "r²SCAN single points at the full cutoff, on the fine mesh with a search for lower electronic states, and on the coarse mesh, in our DFT code, 9 runs (143 to 144 atoms): 63 to 215 s each on one H100.", "single points in PBEsol, RPBE, optB86b-vdW, in our DFT code, 2 runs (143 to 144 atoms): 11 to 248 s each on one H100.", "a search for single sites' forms with the learned potential PET-MAD-S 1.6, which only proposes structures, 2 runs (143 to 144 atoms): 106 to 1,328 s each on 4 vCPUs (AMD EPYC, Intel Xeon).", "r²SCAN relaxations of one site, in our DFT code, 2 runs (143 to 144 atoms): 71 to 128 s each on 8 vCPUs (AMD EPYC, AMD EPYC 9755)."]}